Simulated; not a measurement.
{"formula": "Rb2Ni2UTe4", "space_group": "P-1", "property": "altermagnetism and spin splitting", "method": {"name": "r²SCAN+rVV10", "program": "dft", "known_error": "Its classing of a given order agreed with a second analysis for all 137 antiferromagnets in our tests, so it is as sure as the calculated order and structure."}, "notes": ["These values belong to the calculated collinear order, which may well not be the real one, and another order would have others.", "The values leave out spin–orbit coupling.", "The remaining notes are on the crystal's structure and ground state.", "A partly filled 5f shell has several states in r²SCAN, and a calculation can end in one that is up to 0.1 eV per atom above the lowest, with another gap and another ranking of the magnetic orders. An order of the 5f electrons can distort a crystal far more here than it really does: in our tests it strained a cubic one by 3.5%.", "The moments on uranium are the spins alone, without the orbital moment, which opposes the spin and is usually as large or larger. The real moments on uranium, and their order, may be quite different, or they may vanish.", "r²SCAN's large moments can open a gap in a chalcogenide or pnictide of Fe, Co or Ni that is really a metal, as FeSe is, though a real gap may also be over twice as wide.", "r²SCAN+rVV10 can choose the wrong magnetic order, or give one to a crystal that really has none."], "caution": "The crystal's structure or ground state is in some doubt; see the notes after the results.", "values": {"is_altermagnet": false, "largest_spin_moment_within_a_sphere_μB": 2.28}, "structure": {"cell": {"a": 4.257, "b": 8.172, "c": 8.689, "alpha": 71.11, "beta": 89.65, "gamma": 75.16}, "sites": [["Rb", "2i", 0.1229, 0.7358, 0.5483], ["Ni", "2i", 0.2627, 0.3836, 0.0065], ["U", "1a", 0, 0, 0], ["Te", "2i", 0.2309, 0.5945, 0.1753], ["Te", "2i", 0.4673, 0.0593, 0.2309]], "relaxed_in": "r²SCAN+rVV10", "starting_structure": "a calculated one from the Alexandria database"}, "ground_state": {"method": "r²SCAN+rVV10", "program": "dft", "energy_above_hull_meV_per_atom": 55, "magnetic_order": "antiferromagnetic"}, "notes_on_the_results": {"notes": ["In the calculated order, spins are parallel out to 2.51 Å, and opposed in all of the Ni–Ni pairs at 3.09 Å and in all of the Ni–U pairs at 3.60 Å. The real crystal's pattern can be another.", "It isn't an altermagnet, since a translation takes one spin's atoms to the other's, which makes the two spins' bands the same at every k-point. None of the orders that were searched is one.", "The remaining notes are on the crystal's structure and ground state.", "The crystal's relaxation began in space group C2/m with 9 atoms in the primitive cell, and didn't keep that symmetry.", "The pattern of the opposed spins is in doubt, since the order that was lowest in rougher runs seems to lack a change of structure by which the ground state gained.", "Against the structure on which the magnetic orders were first compared, the lowest one's relaxation strains the crystal by up to 1.1% and shifts atoms by up to 0.20 Å.", "The ground state's band edges weren't searched for again with spin–orbit coupling, so its gap with that may be too wide."]}}